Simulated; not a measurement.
{"formula": "Ca3LaAu4", "space_group": "Im-3m", "property": "optical response and colour of a metal", "method": {"name": "r²SCAN", "program": "dft", "known_error": "In our tests on 21 metals, its reflectance near 633 nm missed the measured one by 4 percentage points in the median, but by 19 to 28 in copper, TiN and AuAl₂, and in an earlier test by 38 in VN."}, "notes": ["The spectrum is that of independent particles, without local fields or spin–orbit coupling. The free electrons' damping isn't calculated, but taken as 0.1 eV. The transitions between bands are smeared by 0.1 eV, and their lifetimes, which would smooth peaks and dips, are left out.", "A reflectance is a flat surface's at normal incidence, and the colour is that of its mirror reflection in daylight. They and ε are means over polarisations. The film is free-standing and has that mean ε, and the sunlight is AM1.5G. The sphere is far smaller than the wavelength, and a value for a range is a mean over photon energy. The dip is the lowest clear local minimum from 390 to 750 nm, and its place is only rough.", "r²SCAN puts the filled d bands of Au too high, so any transitions from them begin too low, in a true metal by some tenths of an eV. r²SCAN misplaces the f levels of La, so the transitions from or to them are unreliable.", "The lowest plasmon is taken as the first energy at which ε₁ rises through zero with an ε₂ under 2, or under 5 if that zero is sharp. The strongest peak of energy loss can lie far higher."], "structure": {"cell": {"a": 7.299}, "sites": [["Ca", "6b", 0, 0.5, 0.5], ["La", "2a", 0, 0, 0], ["Au", "8c", 0.25, 0.25, 0.25]], "relaxed_in": "r²SCAN", "starting_structure": "a calculated one from the Alexandria database"}, "values": {"unscreened_plasma_energy_of_free_electrons_eV": 5.45, "lowest_plasmon_eV": 2.54, "interband_onset_eV": null, "width_of_clear_window_above_plasmon_eV": 0.0, "reflectance_percent": {"450 nm": 32, "550 nm": 68, "633 nm": 67, "650 nm": 64}, "permittivity_at_633_nm": {"ε1": -9.1, "ε2": 9.2}, "dip_in_reflectance": {"wavelength_nm": 480, "reflectance_percent": 24}, "interband_ε2": {"0.5 eV": 65, "0.75 eV": 23, "1 eV": 13, "1.25 eV": 7.0, "1.5 eV": 5.6, "2 eV": 7.7, "3 eV": 4.7, "5 eV": 7.3}, "plasmonic_quality_−ε1/ε2_at_633_nm": 0.99, "colour_CIELAB": {"L*": 83, "a*": 0, "b*": 36, "C*": 36}, "sunlight_absorbed_by_an_opaque_piece_percent": 33, "daylight_through_a_10_nm_film_percent": 60, "absorption_of_a_small_sphere_in_water_um2_per_um3": {"400 to 700 nm": 38, "700 to 1350 nm": 7.1}, "mean_interband_ε2_from_800_to_2500_nm": 18}, "ground_state": {"method": "r²SCAN", "program": "dft", "energy_above_hull_meV_per_atom": 37, "magnetic_order": "none"}, "notes_on_the_results": {"notes": ["With the transitions between bands, the lowest plasmon lies at 2.54 eV, where the mean ε₁ rises through zero and ε₂, with the free electrons' part, is 3.4. With such a loss a zero counts only if its width is under a fifth of its energy, and this one's width is 0.45 eV.", "Up to 8 eV, the mean ε₂ of the transitions between bands has local peaks of 10 at 1.8 eV, 7.5 at 3.6 eV, 7.6 at 5.0 eV and 5.6 at 7.0 eV. It is already over 1 at 0.3 eV, the lowest energy that is looked at, so no onset is given. It is over 1 at the plasmon, so no clear window, in which it would stay under 1, opens there.", "Between 0.5 and 5 eV, a small sphere of it in water absorbs with its most prominent peak at 2.35 eV, where its cross-section for each volume is 88 μm² per μm³ and ε is −3.2 + 2.8i. The sphere's plasmon needs ε₁ near −3.5 and a small ε₂."]}, "run_times": {"this_property": ["r²SCAN single point with independent-particle optics (8 atoms, 7×7×7 k-mesh, 143 bands, k·p interpolation between the k-points): 52 s on 4 vCPUs (AMD EPYC)."]}}